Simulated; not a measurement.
{"formula": "C15H9N3O2", "space_group": "P-1", "property": "effective masses", "method": {"name": "r²SCAN+rVV10 without spin–orbit coupling or phonons, as the bare bands' conductivity masses, averaged over each edge's carriers at 300 K", "program": "The DFT code and BoltzTraP2 26.3.1"}, "notes": ["A carrier's mass is the harmonic mean over directions.", "The distance to the next band is the least at one k-point, among the states within 0.1 eV of the edge.", "Coordinates of k are in the reciprocal axes of the conventional cell.", "The remaining notes are on the crystal's structure and ground state.", "In a crystal of molecules, the gap in r²SCAN+rVV10 was typically 35 to 45% narrower than by G₀W₀ in our tests."], "values": {"electron_mass_mₑ": 4.7, "electron_masses_by_direction_mₑ": {"at 9° from [011]": 2.5, "at 28° from the normal to the bc plane": 5.5, "at 24° from [11−1]": 20}, "electron_density_of_states_mass_mₑ": 5.2, "effective_density_of_conduction_states_at_300_K_per_cm3": 3e+20, "conduction_bottom_at": "zone-boundary point k = (0.5, −0.5, 0.5)", "distance_to_the_next_conduction_band_eV": 0.09, "hole_mass_mₑ": 5.8, "hole_masses_by_direction_mₑ": {"at 4° from the normal to the ab plane": 2.6, "at 3° from b": 11, "at 4° from the normal to the bc plane": 21}, "hole_density_of_states_mass_mₑ": 7.6, "effective_density_of_valence_states_at_300_K_per_cm3": 5.2e+20, "valence_top_at": "near k = (0.22, 0.08, 0.01)", "distance_to_the_next_valence_band_eV": 0.13}, "structure": {"cell": {"a": 6.906, "b": 8.405, "c": 10.475, "alpha": 97.11, "beta": 93.8, "gamma": 113.57}, "sites": [["C", "2i", 0.1037, 0.2534, 0.0858], ["C", "2i", 0.1777, 0.4785, 0.2784], ["C", "2i", 0.1762, 0.7114, 0.4456], ["C", "2i", 0.1908, 0.8796, 0.4836], ["C", "2i", 0.2026, 0.658, 0.3187], ["C", "2i", 0.2399, 0.3441, 0.8874], ["C", "2i", 0.2364, 0.998, 0.3952], ["C", "2i", 0.2435, 0.5677, 0.0637], ["C", "2i", 0.2495, 0.7765, 0.2297], ["C", "2i", 0.2731, 0.2932, 0.7616], ["C", "2i", 0.2682, 0.9481, 0.2704], ["C", "2i", 0.2765, 0.5185, 0.9321], ["C", "2i", 0.3387, 0.4171, 0.6802], ["C", "2i", 0.3452, 0.6429, 0.8486], ["C", "2i", 0.3758, 0.5923, 0.7239], ["H", "2i", 0.1059, 0.0893, 0.9284], ["H", "2i", 0.1385, 0.6181, 0.5123], ["H", "2i", 0.162, 0.9163, 0.581], ["H", "2i", 0.243, 0.1569, 0.7295], ["H", "2i", 0.2424, 0.1287, 0.4227], ["H", "2i", 0.3021, 0.0377, 0.2007], ["H", "2i", 0.3609, 0.3789, 0.5816], ["H", "2i", 0.3714, 0.7774, 0.8845], ["H", "2i", 0.4297, 0.6886, 0.6598], ["O", "2i", -0.0044, 0.1353, 0.1416], ["O", "2i", 0.1623, 0.3738, 0.3513], ["N", "2i", 0.1613, 0.2208, 0.9676], ["N", "2i", 0.1768, 0.434, 0.1409], ["N", "2i", 0.2772, 0.7295, 0.1046]], "relaxed_in": "r²SCAN+rVV10", "starting_structure": "a measured one from the Crystallography Open Database"}, "ground_state": {"method": "r²SCAN+rVV10", "program": "dft", "energy_above_hull_meV_per_atom": 196, "magnetic_order": "none"}, "notes_on_the_results": {"on_the_method": {"known_error": "We have no test on crystals of molecules or on bands as narrow as its electrons' and holes', whose masses depend strongly on the functional, and whose real carriers often hop as small polarons."}}, "run_times": {"this_property": ["r²SCAN+rVV10 single point with band energies, 6 runs (58 atoms, 24 k-points): from 6 s (bands at 1 k-point) to 83 s (bands at 320 k-points) on 16 vCPUs, summing to 3.8 min.", "BoltzTraP2, band interpolation and Boltzmann transport (58 atoms, 6 bands, 374 irreducible k-points): 6 s on 4 vCPUs (AMD EPYC).", "Together these used 61 vCPU-minutes."]}}